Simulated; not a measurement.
{"formula": "Ba6Mn5O16", "space_group": "Cmce", "property": "a calculation that gave no result", "of": {"calculation": "magnetocrystalline anisotropy", "settings": {"functional": "r2SCAN", "self-consistent": false}}, "method": {"name": "magnetocrystalline anisotropy, for the crystal as relaxed in r²SCAN+U (U = 1.7 eV on Mn)", "program": "dft"}, "notes": ["The remaining notes are on the crystal's structure and ground state.", "In our tests on oxides, the gap in r²SCAN with a U missed measured ones by 0.5 eV on average, and was about as often too wide as too narrow.", "r²SCAN+U can choose the wrong magnetic order, or give one to a crystal that really has none."], "caution": "The crystal's structure or ground state is in some doubt; see the notes after the results.", "structure": {"cell": {"a": 5.716, "b": 13.167, "c": 20.071}, "sites": [["Ba", "8f", 0, 0.0838, 0.322], ["Ba", "8f", 0, 0.1239, 0.8363], ["Ba", "8f", 0, 0.1452, 0.5222], ["Mn", "4a", 0, 0, 0], ["Mn", "8f", 0, 0.121, 0.0928], ["Mn", "8f", 0, 0.2543, 0.6885], ["O", "8e", 0.25, 0.2399, 0.25], ["O", "8f", 0, 0.0891, 0.1841], ["O", "8f", 0, 0.1169, 0.684], ["O", "8f", 0, 0.1451, 0.9984], ["O", "16g", 0.2164, 0.2241, 0.1151], ["O", "16g", 0.2232, 0.0183, 0.069]], "relaxed_in": "r²SCAN+U (U = 1.7 eV on Mn)", "starting_structure": "a measured one from the Crystallography Open Database"}, "ground_state": {"method": "r²SCAN+U", "program": "dft", "energy_above_hull_meV_per_atom": 0, "magnetic_order": "antiferromagnetic"}, "notes_on_the_results": {"notes": ["The anisotropy is not settled, since the spins' response to spin–orbit coupling comes out unstable. An unstable response may be the method's fault, or the calculated collinear order may be no minimum.", "The remaining notes are on the crystal's structure and ground state.", "In rougher runs, whose k-points may differ, another magnetic order has nearly the lowest one's energy, and a gap in r²SCAN+U that is about 0.3 eV narrower."]}, "run_times": {"this_calculation": ["r²SCAN single point with force-theorem magnetic anisotropy, stopped by an error, 2 runs (108 atoms, 8 k-points, spin-polarised): 14 to 20 min each on 16 vCPUs (AMD EPYC).", "r²SCAN single point with force-theorem magnetic anisotropy, stopped by an error (108 atoms, 8 k-points, spin-polarised): 19 min on 32 vCPUs (AMD EPYC).", "Together these used 19 vCPU-hours."]}}